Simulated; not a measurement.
{"formula": "ZnSe", "space_group": "Fm-3m", "property": "lattice thermal conductivity", "of": {"temperature_K": 300}, "method": {"name": "harmonic phonons by finite displacements in r²SCAN", "program": "Our DFT code for the forces and phonopy 4.13 for the interpolation, with our own scripts for the force constants and sums", "known_error": "In our tests of r²SCAN, 11 of 136 crystals with a measured structure had an imaginary mode, and in 7 crystals whose lowest mode was at 20i to 73i cm⁻¹, VASP's lay within 9 cm⁻¹ of it."}, "notes": ["The electrons are smeared by 0.15 eV, which weakens any anomaly that comes from the Fermi surface.", "In a metal an imaginary mode can depend on the functional: in our test on a compound without moments, one of about 70i cm⁻¹ in r²SCAN was a real 75 in PBEsol.", "The k-points can move a metal's low modes far: in our tests a denser mesh raised one by half in one metal, and made a large imaginary one real in another."], "caution": "Some of these results are doubtful; see the notes after them.", "structure": {"cell": {"a": 5.316}, "sites": [["Zn", "4a", 0, 0, 0], ["Se", "4b", 0.5, 0.5, 0.5]], "relaxed_in": "r²SCAN", "starting_structure": "a calculated one from the Materials Cloud three-dimensional crystals database, as copied in the data set Massive Atomic Diversity"}, "values": {"conductivity_W_per_m_K": null}, "ground_state": {"method": "r²SCAN", "program": "our DFT code", "energy_above_hull_meV_per_atom": 319, "magnetic_order": "none"}, "notes_on_the_results": {"notes": ["No conductivity was calculated, since the Boltzmann equation needs every phonon to be real.", "The imaginary modes weren't calculated again with more k-points, although too few can make one where the bands are steep.", "There are imaginary modes at 3 of the 8 wavevectors that were calculated. The lowest calculated mode is 78i cm⁻¹ at L. It has 100% of its kinetic energy on Se, and moves the atoms mostly across the wavevector. Se moves furthest. So the crystal, as calculated, would distort at 0 K, unless zero-point motion prevents it. Heat can make such a structure stable, which harmonic phonons can't show.", "The remaining notes are on the crystal's structure and ground state.", "The crystal lies 319 meV per atom above another structure of this formula, a measured one (COD 9008857) in space group F-43m."]}, "run_times": {"this_property": ["Our DFT code, r²SCAN single point (2 atoms, 20×20×20 k-mesh): 10 s on 4 vCPUs (AMD EPYC).", "Our DFT code, r²SCAN single point, 11 runs: from 19 s (2 atoms, 20×20×20 k-mesh) to 78 s (8 atoms, 2,000 k-points) on 16 vCPUs (AMD EPYC), summing to 9.1 min.", "phonopy, phonon spectrum and thermal properties from given force constants (2 atoms): 2 s on 4 vCPUs (AMD EPYC).", "phonopy, phonon density of states from given force constants (2 atoms): 3 s on 4 vCPUs (AMD EPYC).", "Together these used 2.4 vCPU-hours."]}}